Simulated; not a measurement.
{"formula": "AgNpSbS4", "space_group": "Imma", "property": "relaxed structure and formation energy", "method": {"name": "r²SCAN+rVV10", "program": "dft", "known_error": "On compounds of Pa to Cm in our tests, with or without rVV10, it missed over 50 measured formation enthalpies by 0.07 to 0.08 eV per atom and 147 volumes by 2.2% on average."}, "notes": ["A learned potential took the relaxation's first steps, and DFT finished it. No distortion of lower symmetry was looked for, except any that an order of spins or orbitals brings, so the crystal may be unstable against one.", "The values with spin–orbit coupling rest on a further run, with no atom moved and the spins started along c. All the others leave it out. With Pa to Cm we haven't tested the coupling's effect on the formation energy against measurement, and it can differ much between functionals and between programs.", "The hull is built from a list of measured and predicted phases of these elements, in the same method. Most of those were relaxed by a learned potential and then loosely by DFT, which in a few left the potential's cell as it was.", "In our tests the cohesive energies of 22 transition metals missed by 0.4 eV per atom on average, and a compound carries its elements' errors in proportion.", "In our tests the cohesive energies of Th to Cm missed by up to 1 eV per atom.", "A label such as S1 counts that element's sites, in the structure's order.", "Our list of phases has no other structure of this formula, so none was compared.", "A partly filled 5f shell has several states in r²SCAN, and a calculation can end in one that is up to 0.1 eV per atom above the lowest, with another gap and another ranking of the magnetic orders.", "The moments on neptunium are the spins alone, without the orbital moment, which opposes the spin and is usually as large or larger. The real moments on neptunium, and their order, may be quite different, or they may vanish.", "Neptunium has no stable isotope, so this crystal is radioactive.", "r²SCAN+rVV10 can choose the wrong magnetic order, or give one to a crystal that really has none."], "caution": "Some of these results are doubtful; see the notes after them.", "structure": {"cell": {"a": 7.749, "b": 8.039, "c": 11.253}, "sites": [["Ag", "4e", 0, 0.25, 0.6293], ["Np", "4a", 0, 0, 0], ["Sb", "4c", 0.25, 0.25, 0.25], ["S", "8h", 0, 0.0084, 0.238], ["S", "8i", 0.2344, 0.25, 0.007]], "relaxed_in": "r²SCAN+rVV10", "before_relaxation": {"source": "a calculated one from the Alexandria database", "space_group": "Imma", "cell": {"a": 7.867, "b": 8.065, "c": 11.317}, "sites": [["Ag", "4e", 0, 0.25, 0.6258], ["Np", "4a", 0, 0, 0], ["Sb", "4c", 0.25, 0.25, 0.25], ["S", "8h", 0, 0.0099, 0.2367], ["S", "8i", 0.2303, 0.25, 0.0071]]}}, "values": {"formation_energy_eV_per_atom": -0.899, "energy_above_hull_meV_per_atom": 44, "cohesive_energy_eV_per_atom": 4.21, "band_gap_eV": 0.39, "gap_is_direct": false, "least_direct_gap_eV": 0.42, "density_g_per_cm3": 5.64, "volume_Å3_per_atom": 25.03, "magnetic_order": "antiferromagnetic", "kind_of_order_is_decided_in_this_method": true, "net_moment_μB_per_formula_unit": 0.0, "formation_energy_with_spin_orbit_eV_per_atom": -0.888, "band_gap_with_spin_orbit_eV": 0.43, "dimensions_of_bonding": 3, "is_polar": false, "nearest_neighbours_Å": {"Ag–S": 2.56, "Np–S": 2.68, "Sb–S": 2.74}, "neighbours": {"Ag": "4 S (2 at 2.56 and 2 at 2.57 Å) [AgS₄ tetrahedron]", "Np": "6 S (2 at 2.68 and 4 at 2.71 Å) [NpS₆ octahedron, angles 84 to 96°]", "Sb": "6 S (2 at 2.74 and 4 at 2.75 Å) [SbS₆ octahedron, angles 85 to 95°]", "S1": "1 Ag at 2.56 Å, 1 Np at 2.68 Å and 2 Sb at 2.75 Å", "S2": "1 Ag at 2.57 Å, 2 Np at 2.71 Å and 1 Sb at 2.74 Å"}, "shortest_distances_of_other_pairs_Å": {"Sb–Sb": 3.87, "Np–Sb": 3.96}, "lowest_mixture_of_other_formulas": [{"formula": "AgSbS2", "space_group": "C2/c", "share_of_atoms": 0.571, "formation_energy_eV_per_atom": -0.26, "structure_is_from": "the Materials Project"}, {"formula": "Np3S5", "space_group": "Pnma", "share_of_atoms": 0.286, "formation_energy_eV_per_atom": -2.07, "structure_is_from": "the Materials Project"}, {"formula": "NpS3", "space_group": "P2_1/m", "share_of_atoms": 0.143, "formation_energy_eV_per_atom": -1.421, "structure_is_by_analogy": true}], "energy_above_that_mixture_meV_per_atom": 44}, "notes_on_the_results": {"notes": ["Through its 4 S, Ag shares corners with 6 Np and 6 Sb. Through its 6 S, Np shares edges with 2 Np and 4 Sb, and corners with 6 Ag. Through its 6 S, Sb shares edges with 4 Np and 2 Sb, and corners with 6 Ag.", "The formation energy is relative to fcc Ag, α-Np, rhombohedral Sb and orthorhombic S₈.", "Its gap is called direct or indirect in the zone of the magnetic cell, which is twice as large as the crystal's primitive cell and folds its bands. r²SCAN puts the filled 5f levels of neptunium too high and the empty ones too low, so the real gap may be much wider than r²SCAN's.", "Spin–orbit coupling changes the gap by at most a third, and on average narrows the direct gaps by under a third of the least one, so the bands are taken not to be inverted by it. Its band edges weren't searched for again with spin–orbit coupling, so its gap with that may be too wide.", "A run with spin–orbit coupling can settle in several states, so it was started both afresh and from the saved density of a run without the coupling. The fresh start was repeated, since it first lost the moments, and that repeat started from larger moments. The start from the density gives the values with the coupling, since it ended 121 meV per Np atom below that repeat, which had a gap of 0.81 eV. These starts can't rule out a still lower state. Each run that read the density was on the DFT code, and its time includes a repeat of the run that saved it."]}, "run_times": {"relaxation_and_ground_state": ["The learned potential PET-OMat, first guess at the structure, which DFT may not use (14 atoms): 8 s on 4 vCPUs (AMD EPYC).", "r²SCAN+rVV10 single point, 2 runs (14 atoms): 44 s (72 k-points, light settings) and 2.9 min (3×3×3 k-mesh, spin-polarised) on 4 vCPUs (Intel Xeon).", "r²SCAN+rVV10 single point, 11 runs (spin-polarised): from 17 s (14 atoms, 4×4×4 k-mesh, light settings) to 4.2 min (28 atoms, 32 k-points, light settings) on 16 vCPUs, summing to 14 min.", "r²SCAN+rVV10 relaxation, 4 runs (spin-polarised): from 3.0 min (14 atoms, 5×5×5 k-mesh, 5 steps) to 8.5 min (28 atoms, 72 k-points, 6 steps) on 16 vCPUs (Intel Xeon), summing to 21 min.", "r²SCAN+rVV10 single point with band energies, 4 runs (28 atoms, spin-polarised): from 73 s (24 k-points, bands at 14 k-points) to 6.3 min (72 k-points, bands at 73 k-points) on 16 vCPUs, summing to 13 min.", "r²SCAN+rVV10+SOC single point with band energies, 3 runs (28 atoms, 24 k-points, bands at 14 k-points): 17 to 24 min each on 16 vCPUs (Intel Xeon), summing to 64 min.", "Together these used 30 vCPU-hours."]}}